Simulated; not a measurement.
{"formula": "MgHf3Zn4", "space_group": "Pmmm", "property": "relaxed structure and formation energy", "method": {"name": "r²SCAN", "program": "dft", "known_error": "On alloys and other crystals with few anions or none in our tests, it missed measured formation enthalpies by 0.05 eV per atom and volumes by 1.5% on average. Its competing phases and elements may have used any of our builds. Put on one zero, their energies agreed within 0.13 meV per atom in nine of ten, but about one magnetic run in fifty ended in another state."}, "notes": ["A learned potential took the relaxation's first steps, and DFT finished it. No distortion of lower symmetry was looked for, except any that an order of spins or orbitals brings, so the crystal may be unstable against one.", "The values with spin–orbit coupling rest on a further run, with no atom moved. All the others leave it out.", "The hull is built from a list of measured and predicted phases of these elements, in the same method. Most of those were relaxed by a learned potential and then loosely by DFT, which in a few left the potential's cell as it was.", "In our tests the cohesive energies of 22 transition metals missed by 0.4 eV per atom on average, and a compound carries its elements' errors in proportion.", "The states at the Fermi level are averaged over about 0.1 eV.", "A label such as Hf1 counts that element's sites, in the structure's order.", "The formation energy is relative to hcp Mg, hcp Hf and hcp Zn.", "Our list of phases has no other structure of this formula, so none was compared."], "values": {"formation_energy_eV_per_atom": -0.192, "energy_above_hull_meV_per_atom": 39, "cohesive_energy_eV_per_atom": 3.53, "band_gap_eV": 0.0, "states_at_fermi_level_per_eV_per_atom": 0.51, "unenhanced_sommerfeld_coefficient_mJ_per_K2_per_mol_of_atoms": 1.21, "density_g_per_cm3": 9.73, "volume_Å3_per_atom": 17.52, "magnetic_order": "none", "formation_energy_with_spin_orbit_eV_per_atom": -0.192, "band_gap_with_spin_orbit_eV": 0.0, "states_at_fermi_level_with_spin_orbit_per_eV_per_atom": 0.51, "dimensions_of_bonding": 3, "is_polar": false, "nearest_neighbours_Å": {"Mg–Zn": 2.82, "Hf–Zn": 2.83}, "neighbours": {"Mg": "8 Zn (4 at 2.82 and 4 at 2.83 Å) and 4 Hf at 3.22 Å", "Hf1": "8 Zn (4 at 2.83 and 4 at 2.87 Å) and 6 Hf (4 at 3.24 and 2 at 3.37 Å)", "Hf2": "8 Zn (6 at 2.83 and 2 at 2.86 Å), 2 Mg at 3.22 Å and 4 Hf (2 at 3.24 and 2 at 3.37 Å)", "Zn1": "4 Mg at 2.83 Å, 4 Hf at 2.83 Å and 4 Zn at 3.20 Å", "Zn2": "8 Hf (4 at 2.83 and 4 at 2.86 Å) and 4 Zn at 3.25 Å", "Zn3": "2 Mg at 2.82 Å, 6 Hf (4 at 2.83 and 2 at 2.87 Å) and 4 Zn (2 at 3.20 and 2 at 3.25 Å)"}, "shortest_distances_of_other_pairs_Å": {"Mg–Mg": 3.37}, "lowest_mixture_of_other_formulas": [{"formula": "Hf6Zn7", "space_group": "R-3m", "share_of_atoms": 0.65, "formation_energy_eV_per_atom": -0.256, "structure_is_from": "OQMD"}, {"formula": "HfZn2", "space_group": "Fd-3m", "share_of_atoms": 0.225, "formation_energy_eV_per_atom": -0.288, "structure_is_from": "the Materials Project"}, {"formula": "Mg", "share_of_atoms": 0.125}], "energy_above_that_mixture_meV_per_atom": 39}, "structure": {"cell": {"a": 3.367, "b": 4.544, "c": 9.162}, "sites": [["Mg", "1a", 0, 0, 0], ["Hf", "1c", 0, 0, 0.5], ["Hf", "2r", 0, 0.5, 0.2483], ["Zn", "1f", 0.5, 0.5, 0], ["Zn", "1h", 0.5, 0.5, 0.5], ["Zn", "2s", 0.5, 0, 0.2463]], "relaxed_in": "r²SCAN", "before_relaxation": {"source": "a calculated one from the Alexandria database", "space_group": "Pmmm", "cell": {"a": 3.403, "b": 4.573, "c": 9.213}, "sites": [["Mg", "1a", 0, 0, 0], ["Hf", "1c", 0, 0, 0.5], ["Hf", "2r", 0, 0.5, 0.2496], ["Zn", "1f", 0.5, 0.5, 0], ["Zn", "1h", 0.5, 0.5, 0.5], ["Zn", "2s", 0.5, 0, 0.2458]]}}, "notes_on_the_results": {"notes": ["No lower state came from starting with parallel or opposed spins. The first, coarse run had moments, which died in the relaxation."]}, "run_times": {"relaxation_and_ground_state": ["The learned potential PET-MAD, first guess at the structure, which DFT may not use (8 atoms): 15 s on 4 vCPUs (AMD EPYC).", "r²SCAN single point, 10 runs (8 atoms): from 13 s (224 k-points, light settings) to 43 s (240 k-points, spin-polarised, light settings) on 4 vCPUs (Intel Xeon), summing to 4.1 min.", "r²SCAN single point, 4 runs (16 atoms, spin-polarised, light settings): from 7 s (120 k-points) to 30 s (112 k-points) on 16 vCPUs (Intel Xeon), summing to 67 s.", "r²SCAN relaxation, 3 runs (8 atoms): from 19 s (616 k-points, 4 steps) to 40 s (270 k-points, spin-polarised, 5 steps) on 16 vCPUs (Intel Xeon), summing to 91 s.", "r²SCAN single point with band energies (8 atoms, 288 k-points, bands at 269 k-points): 12 s on 16 vCPUs (Intel Xeon).", "r²SCAN single point with density of states (8 atoms, 180 k-points, 1,440-point k-mesh for the density of states): 17 s on 16 vCPUs (Intel Xeon).", "r²SCAN+SOC single point with density of states (8 atoms, 180 k-points, 1,440-point k-mesh for the density of states): 35 s on 16 vCPUs (AMD EPYC).", "Together these used 77 vCPU-minutes."]}}